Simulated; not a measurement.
{"formula": "Zr3Ir2Sn3", "space_group": "P-62m", "property": "orbital make-up of the electronic states", "method": {"name": "r²SCAN, with Löwdin's projections of the states", "program": "our DFT code", "known_error": "In our tests on 61 crystals, our DFT code and VASP agreed within 0.05 eV on a centre and 1 point on a share nine times in ten, but another choice of orbitals often changes a share by 10 to 60% of itself, and typically moves a centre by 0.1 eV, or by 0.3 for an early metal's d and 0.7 for a metal's p."}, "notes": ["Our DFT code projects the states on free atoms' orbitals, made orthogonal by Löwdin's method, and our own script averages over energy, so counts and shares are approximate.", "A shell's centre is the mean energy of the middle 80% of its filled states, over all its element's atoms, and its marks are the means around their 10% and 90% points. Its count includes its share of the bonds, so a formally empty shell has one too.", "Energies are from the Fermi level, and states are counted down to −12 eV, or −17 for Zr 4d, Sn 5s and Sn 5p. A shell may have gaps between its marks, so its centre is a mean and needn't be a level. Weight in a distant band can pull a mark far out, and the centre too.", "Densities of states are of both spins, and are converged to about 5%, except beside narrow peaks and in dips. Those at the Fermi level are averaged over about 0.1 eV, so beside a steep edge they take in its tail.", "The rest of the states lies in shells that aren't named, such as most elements' outer s, or in no orbital, as between the atoms. Most metals' empty p shells aren't projected on, so their neighbours' counts and shares take in part of that weight.", "These states are calculated without spin–orbit coupling, which would split Ir 5d and Sn 5p."], "structure": {"cell": {"a": 7.592, "c": 3.243}, "sites": [["Zr", "3f", 0.3924, 0, 0], ["Ir", "2d", "1/3", "2/3", 0.5], ["Sn", "3g", 0.7468, 0, 0.5]], "relaxed_in": "r²SCAN", "starting_structure": "a calculated one from the Alexandria database"}, "values": {"filled_shells": {"Zr 4d": {"electrons_per_atom": 3.1, "centre_eV": -2.9, "lower_mark_eV": -6.1, "upper_mark_eV": -0.6}, "Ir 5d": {"electrons_per_atom": 8.0, "centre_eV": -3.24, "lower_mark_eV": -4.7, "upper_mark_eV": -1.6}, "Sn 5s": {"electrons_per_atom": 1.4, "centre_eV": -8.01, "lower_mark_eV": -10.0, "upper_mark_eV": -2.9}, "Sn 5p": {"electrons_per_atom": 2.8, "centre_eV": -3.48, "lower_mark_eV": -6.8, "upper_mark_eV": -1.0}}, "states_at_the_fermi_level_per_eV_per_atom": 0.58, "mean_states_per_eV_per_atom_in_ranges_from_the_fermi_level": {"−1.5 to 0 eV": 0.47, "−0.3 to 0 eV": 0.55, "0 to 0.3 eV": 0.52, "0 to 1.5 eV": 0.7}, "shares_at_the_fermi_level_percent": {"Zr 4d": 48, "Ir 5d": 26, "Sn 5p": 17, "Sn 5s": 3, "the rest": 6}, "states_at_the_fermi_level_per_eV_per_atom_of_its_element": {"Zr 4d": 0.75, "Ir 5d": 0.6, "Sn 5s": 0.054, "Sn 5p": 0.26}}, "ground_state": {"method": "r²SCAN", "program": "our DFT code", "energy_above_hull_meV_per_atom": 94, "magnetic_order": "none"}, "notes_on_the_results": {"notes": ["Within 1.5 eV of the Fermi level the density of states, per eV and atom and averaged over about 0.1 eV, is highest (1.27) at +1.45 eV. Within 1.5 eV of the Fermi level it is lowest (0.34) at −0.40 eV."]}, "run_times": {"this_property": ["Our DFT code, r²SCAN single point with density of states (8 atoms, 396 k-points, 2,000-point k-mesh for the density of states): 2.5 min on 4 vCPUs (Intel Xeon)."]}}